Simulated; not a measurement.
{"formula": "Sc4MgPt5", "space_group": "P4/mmm", "property": "Bader charges", "method": {"name": "r²SCAN, with Bader's analysis of the density", "program": "our DFT code", "known_error": "In our tests on over 100 crystals, our DFT code's and VASP's mean charges of an element differed by 0.01 e in the median, and by about 0.3 e at most, in perchlorates, where our DFT code's match a calculation with all the electrons."}, "notes": ["Sites are numbered by element in the order of the structure's list, and are given only where an element's atoms differ by 0.05 e or more.", "A Bader charge is not an oxidation state: in a salt it's usually smaller, and in an alloy it also counts how the atoms share the space.", "Our own script averages the atoms' charges, and gives any maximum of the density on a bond between two like atoms of a non-metal or metalloid to those atoms.", "Electrons between the atoms, as in an electride, count as an atom's unless the density has a maximum there.", "The values leave out spin–orbit coupling."], "values": {"mean_charges_e": {"Sc": 1.69, "Mg": 1.62, "Pt": -1.67}, "charges_of_unlike_sites_e": {"Pt1": -1.67, "Pt2": -1.7, "Pt3": -1.65}, "mean_basin_volumes_Å3": {"Sc": 9.9, "Mg": 5.4, "Pt": 25.6}}, "structure": {"cell": {"a": 3.271, "c": 16.17}, "sites": [["Sc", "2g", 0, 0, 0.1926], ["Sc", "2g", 0, 0, 0.3973], ["Mg", "1a", 0, 0, 0], ["Pt", "1d", 0.5, 0.5, 0.5], ["Pt", "2h", 0.5, 0.5, 0.0961], ["Pt", "2h", 0.5, 0.5, 0.2952]], "relaxed_in": "r²SCAN", "starting_structure": "a calculated one from the Alexandria database"}, "ground_state": {"method": "r²SCAN", "program": "our DFT code", "energy_above_hull_meV_per_atom": 10, "magnetic_order": "none"}, "run_times": {"this_property": ["Our DFT code, r²SCAN single point with Bader charges (10 atoms, 484 k-points): 21 s on 4 vCPUs (AMD EPYC)."]}}